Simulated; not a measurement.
{"formula": "ScMn2Ga5", "space_group": "I4/mmm", "property": "core-level shift in X-ray photoemission", "of": {"line": "Ga 2p", "reference": "gallium, in space group 64"}, "method": {"name": "r²SCAN without spin–orbit coupling, with a core electron lifted to the Fermi level on one atom in a supercell of 64 atoms, and the valence electrons relaxed (ΔSCF). Our own script subtracts the reference crystal's result", "program": "VASP 6.6.1", "known_error": "Our only tests on magnets were ten lines of Fe, Co, Ni, NiO, Co₃Sn₂S₂, CuBi₂O₄ and VN (to which r²SCAN gives moments), of which divalent Cu's lay 1.5 eV below the measured one, and the others from 0.7 below to 0.4 above, while in ionic oxides without moments most lines were about 1 eV too high."}, "notes": ["The sites of Ga are numbered as the structure lists them, and a value without a site is the mean over its atoms.", "A positive shift is a higher binding energy than the reference's. The initial-state part is from the level's depth in the ground state, and the screening part is positive where the hole is screened less well than in the reference. Satellites, vibrations and surfaces are left out.", "The level's depth is from the crystal's own cell, and the screening part from two runs of the supercell with the same settings, with the hole and without. There the hole's atom is a species of its own, and the others may have softer PAW files.", "The reference was calculated at its measured structure.", "The remaining notes are on the crystal's structure and ground state.", "r²SCAN can give a metal moments that are too large, or that the real one lacks, and can choose the wrong order."], "structure": {"cell": {"a": 3.974, "c": 15.739}, "sites": [["Sc", "2a", 0, 0, 0], ["Mn", "4e", 0, 0, 0.2416], ["Ga", "2b", 0, 0, 0.5], ["Ga", "8g", 0, 0.5, 0.1354]], "relaxed_in": "r²SCAN", "starting_structure": "a calculated one from the Alexandria database"}, "values": {"binding_energy_from_the_fermi_level_eV": 1116.3, "binding_energy_shift_eV": -0.1, "initial_state_part_eV": -0.11, "screening_part_eV": 0.02, "binding_energy_from_the_fermi_level_by_site_eV": {"Ga1": 1116.26, "Ga2": 1116.31}, "binding_energy_shift_by_site_eV": {"Ga1": -0.14, "Ga2": -0.09}, "initial_state_part_by_site_eV": {"Ga1": -0.15, "Ga2": -0.11}, "screening_part_by_site_eV": {"Ga1": 0.01, "Ga2": 0.02}, "counted_from": "the Fermi level", "reference_counted_from": "the Fermi level"}, "ground_state": {"method": "r²SCAN", "program": "our DFT code", "energy_above_hull_meV_per_atom": 6, "magnetic_order": "antiferromagnetic"}, "notes_on_the_results": {"notes": ["The spins were started in the crystal's antiferromagnetic order. The reference, gallium, is calculated with no moments allowed, so any shift includes what the moments themselves do."]}, "run_times": {"this_property": ["VASP, r²SCAN ground state with its core levels, 2 runs: 2.0 min (4 atoms, 2,700 k-points) and 23 min (16 atoms, 392 k-points, spin-polarised) on 16 vCPUs (AMD EPYC).", "VASP, r²SCAN ΔSCF core-level binding energy from a ground state and a core-hole run, 3 runs: from 2.7 min (32 atoms, 36 k-points) to 32 min (64 atoms, 32 k-points, spin-polarised) on 16 vCPUs (AMD EPYC), summing to 60 min.", "Together these used 22 vCPU-hours.", "Its runs, timed or not, include those on its reference."]}}